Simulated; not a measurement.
{"formula": "AgTlAt2", "space_group": "I4/mcm", "property": "refractive index and optical absorption", "method": {"name": "r²SCAN+rVV10 by independent particles, moved to HSE06's gap, without excitons, local fields, phonons or spin–orbit coupling", "program": "dft", "known_error": "In our tests on 54 crystals with direct gaps over 1.2 eV, it missed the refractive index measured below the gap by 3% on average, while Abbe numbers were about a quarter too high, and absorption near the edge was often only half the measured."}, "notes": ["If p, d or f levels of Tl and At form a band edge, spin–orbit coupling mixes them, which can brighten a weak or forbidden transition, though not one that parity forbids, and can shrink the spread between polarisations.", "The onsets share the error of HSE06's gap. In our tests on ten halides of Tl or Pb, HSE06 without spin–orbit coupling missed the measured gap by 0.3 eV on average, either way.", "In our tests on five halides of Tl or Pb, HSE06's gap with the coupling was 0.4 to 1.0 eV narrower than the measured one.", "Coordinates of k are in the reciprocal axes of the conventional cell.", "The remaining notes are on the crystal's structure and ground state.", "Nearly all the compounds of At from which the hull is built are copies of like elements' compounds, so a missing competing phase is likelier than usual.", "Spin–orbit coupling, left out unless a result names it, is strong in At. In our r²SCAN tests it raised four astatides' formation energies by 0.2 eV per At atom, lowered KAtF₄'s by as much, and narrowed the astatides' gaps by up to 0.9 eV.", "The ground state's two gaps alone don't show whether spin–orbit coupling has inverted the bands.", "The gap in r²SCAN+rVV10 is typically 20 to 30% too narrow, by our tests.", "With spin–orbit coupling a gap in r²SCAN+rVV10 is usually too narrow, unless the bands are inverted, so it needn't be nearer the real one than the gap without."], "caution": "Some of these results are doubtful; see the notes after them.", "structure": {"cell": {"a": 8.449, "c": 7.834}, "sites": [["Ag", "4b", 0, 0.5, 0.25], ["Tl", "4a", 0, 0, 0.25], ["At", "8h", 0.1846, 0.6846, 0]], "relaxed_in": "r²SCAN+rVV10", "starting_structure": "a guess, made by putting other elements into another crystal's structure, with its cell estimated from like compounds, by learned potentials and a fit to DFT's volumes"}, "values": {"refractive_index_at_long_wavelengths": 2.73, "electronic_permittivity": 7.48, "refractive_index_at_589_nm": 3.1, "refractive_index_at_589_nm_by_polarisation": {"across c": 3.09, "along c": 3.14}, "birefringence_at_long_wavelengths": 0.04, "birefringence_at_589_nm": 0.052, "abbe_number": null, "onset_of_direct_absorption_at_1_per_μm_eV": 1.98, "onset_above_band_gap_eV": 0.39, "onset_of_direct_absorption_at_10_per_μm_eV": 2.86, "direct_absorption_at_589_nm_per_μm": 1.4, "efficiency_of_an_ideal_solar_cell_0.5_μm_thick_by_direct_absorption_percent": 17.5}, "ground_state": {"method": "r²SCAN+rVV10", "program": "dft", "energy_above_hull_meV_per_atom": 6, "magnetic_order": "none"}, "notes_on_the_results": {"notes": ["Every transition is moved up by 0.19 eV, which makes the least direct gap 1.59 eV, as in HSE06. That is also its band gap.", "The transition across r²SCAN+rVV10's least direct gap, at the zone-boundary point k = (1, 0, 0), is forbidden or nearly so: its Kane energy 2|p|²/m is under 0.01 eV. The first transition at that point whose mean Kane energy is 1 eV or more lies 0.37 eV higher.", "Direct absorption that is under 1 per μm, but can still matter in a thick piece, begins at the least direct gap of 1.59 eV.", "Some polarisation reaches 1 per μm at 1.96 eV, and at 2.25 eV all of them do, a spread of 0.29 eV. By axis, it is first reached at 1.96 eV across c and 2.25 eV along c. In between, the strongest absorption falls back to 1.6 per μm, at 2.22 eV.", "Up to 9 eV, the mean ε₂, smoothed by 0.1 eV, has a peak of 13 at 3.7 eV.", "Light of 589 nm lies above the direct gap, so the index there is the real part of a complex one, which we haven't tested and which can change fast with the wavelength. The mean index rises by 0.3239 from 656 to 486 nm, for an Abbe number of 6.5, which doesn't count, since the crystal absorbs at or near those wavelengths.", "Sunlight (AM1.5G) offers 25.8 mA/cm² above the band gap of 1.59 eV, of which a film 500 nm thick on a mirror, with no reflection at its front, absorbs 14.9. With only the radiative loss of a perfect absorber with that gap, a film's efficiency would be 17.5%.", "Spin–orbit coupling, which is left out, narrows the least direct gap by 0.56 eV, and may move the onsets by as much. The absorption at 589 nm could then be much stronger. A solar cell's efficiency could be far from this one.", "Spin–orbit coupling may invert these bands, which would make this spectrum's edge false."]}, "run_times": {"this_property": ["HSE06 single point with band energies (8 atoms, 4×4×4 k-mesh, bands at 1 k-point): 45 s on 16 vCPUs (Intel Xeon).", "r²SCAN+rVV10 single point with independent-particle optics, 2 runs (8 atoms, 4×4×4 k-mesh): 29 s (1 k-point for the optics, 14 empty bands) and 4.1 min (49 empty bands, k·p interpolation between the k-points) on 4 vCPUs (Intel Xeon).", "Together these used 30 vCPU-minutes."]}}